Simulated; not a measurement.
{"formula": "Cr2P5O15", "space_group": "P2/c", "property": "refractive index and optical absorption", "method": {"name": "r²SCAN+U by independent particles, moved to HSE06's gap, without excitons, local fields, phonons or spin–orbit coupling", "program": "dft", "known_error": "We have no test on magnets, and in our tests on 54 other crystals with direct gaps over 1.2 eV, it missed the refractive index measured below the gap by 3% on average."}, "notes": ["HSE06 can hold up moments and open a false gap in a compound that is really a metal, as many with one d electron or a mixed valence are.", "The onsets share the error of HSE06's gap. In our tests on 44 magnetic insulators of 3d metals, HSE06 missed the measured gap, mostly an edge of absorption, by 0.7 eV on average, and was usually too wide.", "Coordinates of k are in the reciprocal axes of the conventional cell.", "The remaining notes are on the crystal's structure and ground state.", "In our tests on oxides, the gap in r²SCAN with a U missed measured ones by 0.5 eV on average, and was about as often too wide as too narrow.", "r²SCAN+U can choose the wrong magnetic order, or give one to a crystal that really has none."], "caution": "Some of these results are doubtful; see the notes after them.", "structure": {"cell": {"a": 5.24, "b": 8.064, "c": 13.344, "beta": 106.52}, "sites": [["Cr", "4g", 0.0767, 0.2083, 0.4694], ["P", "2e", 0, 0.4324, 0.25], ["P", "4g", 0.3522, 0.3235, 0.893], ["P", "4g", 0.5074, -0.0149, 0.8591], ["O", "2f", 0.5, 1.0934, 0.25], ["O", "4g", 0.069, 0.3421, 0.1641], ["O", "4g", 0.1548, 0.3022, 0.9523], ["O", "4g", 0.2466, 0.4454, 0.7972], ["O", "4g", 0.2015, 0.0112, 0.582], ["O", "4g", 0.3574, 0.1549, 0.8267], ["O", "4g", 0.3541, 0.1246, 0.4091], ["O", "4g", 0.3669, 0.3662, 0.5518]], "relaxed_in": "r²SCAN+U (U = 1 eV on Cr)", "starting_structure": "a calculated one from the Materials Project"}, "values": {"refractive_index_at_long_wavelengths": 2.18, "electronic_permittivity": 4.97, "refractive_index_at_589_nm": 1.57, "refractive_index_at_589_nm_by_polarisation": {"along b": 1.41, "at 24° from a": 1.65, "at 41° from c": 1.67}, "birefringence_at_long_wavelengths": 1.014, "birefringence_at_589_nm": 0.26, "abbe_number": null, "onset_of_direct_absorption_at_1_per_μm_eV": 0.66, "onset_above_band_gap_eV": 0.04, "onset_of_direct_absorption_at_10_per_μm_eV": 0.7, "direct_absorption_at_589_nm_per_μm": 0, "efficiency_of_an_ideal_solar_cell_0.5_μm_thick_by_direct_absorption_percent": 5.0}, "ground_state": {"method": "r²SCAN+U", "program": "dft", "energy_above_hull_meV_per_atom": 61, "magnetic_order": "ferromagnetic", "kind_of_order_is_decided_in_this_method": false}, "notes_on_the_results": {"notes": ["Every transition is moved up by 0.37 eV, which makes the least direct gap 0.66 eV, as in HSE06. The band gap in HSE06 is 0.62 eV, and without phonons nothing is absorbed between the two.", "The transition across r²SCAN+U's least direct gap, at the zone-boundary point k = (0.5, 0, 0), is weak: its Kane energy 2|p|²/m is 0.06 eV, as a mean over polarisations. No transition at that point up to 3.0 eV higher has a mean Kane energy of 1 eV. But absorption is strong just above that gap, so the transition across the least direct gap doesn't describe the edge.", "The polarisations' onsets lie close together: their spread, from where one reaches 1 per μm to where all do, is 0.03 eV.", "Up to 8 eV, the mean ε₂, smoothed by 0.1 eV, has peaks of 9.1 at 0.7 eV and 0.18 at 1.9 eV.", "The mean index rises by 0.0544 from 656 to 486 nm, for an Abbe number of 10.6, which doesn't count, since the crystal absorbs at or near those wavelengths.", "The mean indices, the absorption, its onsets and the efficiency are from n and k averaged over the three principal polarisations, whose permittivities are the eigenvalues of the complex tensor. The electronic permittivity is the mean of those eigenvalues in the static limit, and so needn't be the mean index squared.", "Sunlight (AM1.5G) offers 61.4 mA/cm² above the band gap of 0.62 eV, of which a film 500 nm thick on a mirror, with no reflection at its front, absorbs 17.0. With only the radiative loss of a perfect absorber with that gap, a film's efficiency would be 5.0%. That is as uncertain as the absorption near the edge.", "At photon energies where a polarisation has a negative ε₁ and an ε₂ under 0.05, it reflects light and hardly absorbs it, so its k counts as zero in the absorption, the onsets and the efficiency. That holds for a uniform film, and for these smeared lines, which have no far tails. Lines with tails could absorb much of that light, and so could a film of very fine grains, unless all three ε₁ are negative. Counting that k would raise the efficiency from 5.0 to 9.6%.", "The shift exceeds the gap that it corrects, so the strength of the absorption near the edge is uncertain. Where that absorption is strong, the index is uncertain too, even at long wavelengths. In a magnet one shift for all transitions is crude, and those within an ion's own shell, which colour many such crystals, are missing.", "The remaining notes are on the crystal's structure and ground state.", "The crystal's relaxation moved far from the starting structure.", "The magnetic order is undecided, since the lowest states are too close to rank with confidence."]}, "run_times": {"this_property": ["HSE06 single point with band energies, 3 runs (44 atoms, 16 k-points, spin-polarised): from 50 s to 54 s (both of those: bands at 7 k-points) on 32 vCPUs, summing to 2.6 min.", "PBEsol+U single point, 2 runs (44 atoms, 6 k-points, spin-polarised): 8 to 11 s each on 4 vCPUs (AMD EPYC).", "PBEsol+U search for the lowest filling of the orbitals (44 atoms, 6 k-points, spin-polarised, light settings): 90 s on 4 vCPUs (AMD EPYC).", "r²SCAN+U single point with independent-particle optics (44 atoms, 96 k-points, 291 bands, k·p interpolation between the k-points, spin-polarised): 2.0 min on 16 vCPUs (AMD EPYC).", "r²SCAN+U single point with independent-particle optics (44 atoms, 96 k-points, 1 k-point for the optics, 70 empty bands, spin-polarised): 63 s on 16 vCPUs (AMD EPYC).", "Together these used 2.3 vCPU-hours."]}}